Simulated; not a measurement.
{"film": "amorphous As₂Se₃", "guest": "Mn", "charge": "0", "method": "Plane-wave PAW DFT in our DFT code, at Γ, in fixed periodic cells with one added atom of the guest. Many starts were proposed by a learned potential, and r²SCAN found every structure here, with a cutoff of 330 eV, coarse grids and a held total spin. Energies are single points at those structures, with a free spin and the program's search for lower electronic states, in r²SCAN, r²SCAN+rVV10 and PBEsol at 570 eV, and in HSE06 and DD-PBE0 at 510 eV. (The cutoffs are smooth, and the program's warnings quote their upper ends, 10% higher.) Another method may prefer another site, spin or path than r²SCAN's. DD-PBE0 is PBE0 with 1/ε∞ of exact exchange, here 0.13. A full shell with a wide gap was tested for a magnetic state only in r²SCAN. There is no spin–orbit coupling, and no thermal or zero-point term. A cell's highest filled and lowest empty Kohn–Sham levels are given where they lie at the guest, shifted for its images, which can put them outside the gap.", "cells": "The film is modelled by 6 periodic cells, with no surface, which were chosen from 10 for a low energy and a wide gap. First a learned NEP potential quenched them from the melt at a median rate of about 0.5 K/ps under 0.3 GPa, and the learned PET-MAD-S 1.6 annealed those. r²SCAN, in an earlier build of our DFT code, then aged each by keeping whichever of over 100 local disturbances lowered it, and r²SCAN+rVV10 relaxed it to zero stress. This record uses 2 of them.", "check_against_measurements": "This film and charge haven't been checked. In the method's main check, which it missed, singly charged ions' barriers in SiO₂ and As₂Se₃ were about a quarter too low. Six looser comparisons were from 56% too low to 31% too high, and four disputed or doubtful measurements were missed by factors of 2 to 9.", "known_errors": "Cells' barriers scatter by a median 21% of their mean. A missed chain leaves a barrier too high, and a missed site too low. Searched twice as hard from another seed, 11 barriers under 2.8 eV moved by a mean of 7% (37% at worst). Higher ones are usually too high: 11 moved by a mean of 12% (39% at worst), mostly downwards. The RPA, at r²SCAN's structures, differed from 113 full shells' barriers by a mean of 4%, and VASP's r²SCAN from 14 barriers by 1%. In cells four times as large, 9 barriers at charge +1 moved by a mean of 1.4%, and 3 other saddles weren't found again. Real films have rarer and deeper traps, and other defects, than a few small cells do.", "film_alone": {"atoms_in_a_cell": {"As": 42, "Se": 63}, "density_g_per_cm3": 4.47, "r²SCAN_permittivity_at_Γ_as_a_median_of_three_cells": {"static": 10.57, "optical": 7.47}, "gap_at_Γ_eV": {"r²SCAN": 1.52, "r²SCAN+rVV10": 1.5, "PBEsol": 1.23, "HSE06": 2.0, "DD-PBE0": 2.0}, "flaws_summed_over_these_cells": {"As with 4 bonds": 1, "Se with 3 bonds": 2, "Se with 1 bonds": 1}}, "definitions": "A cell's barrier is the highest top on the lowest chain of hops found that takes the guest from its lowest site to a site at least 10 Å away, and counts from the lowest site. The search, in r²SCAN, pulled the guest from the low sites in many directions, ran elastic bands between some of them, converged the saddles that mattered, and relaxed to both sides of each. The other methods were run only at the first site and r²SCAN's one or two highest tops, so they can miss their own highest. It's that atom's own barrier, with no field and no other defect. The charge is the whole cell's, and the barrier has no correction for its images. The film's strain energy is that of its atoms as they stand, with the guest taken away, over the untouched film. Its lasting change compares the last site with the first, each emptied and relaxed. Two of the film's atoms count as bonded up to 0.33 Å over their covalent radii's sum, unless both are Si, Ge, B or P and they share two or more N, O or C neighbours. A bond is listed as broken or made only if their distance also changes by over 0.5 Å, and a metal's contacts with metals, Si or Ge aren't listed.", "this_charge's_mean_energy_over_the_stablest_at_mid-gap_eV": {"r²SCAN": 0.0, "HSE06": 0.0}, "mean_barrier_eV": {"r²SCAN": 1.1, "r²SCAN+rVV10": 1.1, "PBEsol": 1.28, "HSE06": 1.18, "DD-PBE0": 1.14}, "methods_spread_percent_of_r²SCAN's": 16, "methods_agree_on_the_cells'_order": true, "rates": {"about": "log₁₀ of the rate a second of such a move, from each method's mean barrier, with an assumed prefactor of 10¹³ a second, no field, and the film and the charge unchanged. An error of 0.2 eV is 1.5 powers of ten at 400 °C.", "100 °C": {"r²SCAN": -1.9, "r²SCAN+rVV10": -1.9, "PBEsol": -4.3, "HSE06": -2.9, "DD-PBE0": -2.4, "r²SCAN's_slowest_and_fastest_cells": [-3.7, 0.1]}, "400 °C": {"r²SCAN": 4.8, "r²SCAN+rVV10": 4.8, "PBEsol": 3.4, "HSE06": 4.2, "DD-PBE0": 4.5, "r²SCAN's_slowest_and_fastest_cells": [3.7, 5.8]}}, "by_cell": {"cell 1": {"search": "202 pulls and 7 bands met 150 sites and 29 converged saddles, in 11,347 force calls, of which the last 3,996 gained little or nothing.", "barrier_eV": {"r²SCAN": 1.24, "r²SCAN+rVV10": 1.24, "PBEsol": 1.37, "HSE06": 1.31, "DD-PBE0": 1.28}, "r²SCAN": {"lowest_site": {"film's_bonds_changed": {"broken": {"As–Se": 1, "Se–Se": 1}, "made": {"As–Se": 2}}, "neighbours_Å": "Se 2.56, Se 2.58, Se 2.58, Se 2.62, Se 2.84", "guest's_Bader_charge_e": 1.13, "cell's_moment_μB": 5.0, "guest's_Hirshfeld_moment_μB": 4.42, "highest_filled_level": {"over_the_film's_valence_edge_eV": 0.27, "share_on_the_guest": 0.17}, "film's_strain_energy_eV": 1.72, "atoms_within_3.6_Å_of_the_guest_xyz": "Se 2.54 0.16 -0.20; Se -0.63 -0.29 2.49; Se -0.15 -2.38 -0.98; Se -1.32 2.27 0.06; Se 0.55 0.58 -2.73; Se -3.19 -0.46 -0.95"}, "highest_top": {"distance_from_the_lowest_site_Å": 5.1, "film's_bonds_changed_since_then": {"broken": {"As–Se": 1}, "made": {"As–Se": 1}}, "neighbours_Å": "Se 2.45, Se 2.55, As 2.60, Se 3.18", "guest's_Bader_charge_e": 1.1, "cell's_moment_μB": 5.0, "guest's_Hirshfeld_moment_μB": 4.53, "film's_strain_energy_eV": 1.98, "atoms_within_3.6_Å_of_the_guest_xyz": "Se -2.12 -1.22 -0.10; Se -0.21 2.34 1.00; As 2.35 -0.42 -1.05; Se 2.53 -1.64 1.01; As -1.00 1.29 -2.84"}, "hops": [{"top_eV": 0.68, "neighbours_at_the_top_Å": "Se 2.43, Se 2.56, Se 2.59, Se 2.60", "next_site_eV": 0.35, "neighbours_there_Å": "Se 2.58, Se 2.59, Se 2.63, Se 2.64, Se 2.72", "guest_moves_Å": 3.3, "film's_largest_move_Å": 1.7, "lesser_sites_passed": 2}, {"top_eV": 1.24, "neighbours_at_the_top_Å": "Se 2.45, Se 2.55, As 2.60, Se 3.18", "next_site_eV": 0.67, "neighbours_there_Å": "Se 2.43, Se 2.51, Se 2.60, Se 2.65, As 2.88", "guest_moves_Å": 5.1, "film's_largest_move_Å": 1.9, "lesser_sites_passed": 5}, {"top_eV": 1.02, "neighbours_at_the_top_Å": "Se 2.43, Se 2.49, Se 2.56, Se 3.11, As 3.18", "next_site_eV": 0.66, "neighbours_there_Å": "Se 2.49, Se 2.55, Se 2.60, Se 2.66, Se 2.73", "guest_moves_Å": 1.7, "film's_largest_move_Å": 1.2, "lesser_sites_passed": 2}, {"top_eV": 0.97, "top_is": "the highest point of a pull or a band, as no saddle converged", "neighbours_at_the_top_Å": "Se 2.46, Se 2.60, Se 2.60, Se 2.66, Se 2.81", "next_site_eV": 0.43, "neighbours_there_Å": "Se 2.50, Se 2.57, Se 2.58, Se 2.63, Se 2.85", "guest_moves_Å": 0.1, "film's_largest_move_Å": 1.3}, {"top_eV": 1.19, "neighbours_at_the_top_Å": "Se 2.55, Se 2.59, Se 2.61, As 2.81", "next_site_eV": 1.09, "neighbours_there_Å": "Se 2.62, Se 2.62, As 2.71, Se 2.72, Se 2.78, Se 3.15", "guest_moves_Å": 2.9, "film's_largest_move_Å": 1.1}], "film's_bonds_changed_at_the_end": {"broken": {"As–Se": 1}, "made": {"As–Se": 1}}, "lasting_change_in_the_film_eV": 0.59}}, "cell 2": {"search": "263 pulls and 9 bands met 163 sites and 29 converged saddles, in 14,351 force calls, of which the last 4,354 gained little or nothing.", "barrier_eV": {"r²SCAN": 0.96, "r²SCAN+rVV10": 0.95, "PBEsol": 1.19, "HSE06": 1.04, "DD-PBE0": 0.99}, "r²SCAN": {"lowest_site": {"film's_bonds_changed": {"broken": {"As–Se": 7, "Se–Se": 1}, "made": {"As–Se": 7}}, "neighbours_Å": "Se 2.60, Se 2.66, Se 2.68, Se 2.71, Se 2.77, Se 2.97", "guest's_Bader_charge_e": 1.17, "cell's_moment_μB": 5.0, "guest's_Hirshfeld_moment_μB": 4.46, "highest_filled_level": {"over_the_film's_valence_edge_eV": 0.22, "share_on_the_guest": 0.21}, "film's_strain_energy_eV": 1.82, "atoms_within_3.6_Å_of_the_guest_xyz": "Se 1.54 -1.05 1.81; Se -0.67 -1.75 -1.89; Se 2.18 0.39 -1.51; Se -1.73 1.57 -1.38; Se -1.87 0.46 1.99; Se 1.24 2.27 1.47; As 1.62 -1.94 -2.11; As 3.33 -0.07 0.64"}, "highest_top": {"distance_from_the_lowest_site_Å": 7.5, "film's_bonds_changed_since_then": {"broken": {"As–Se": 7}, "made": {"As–Se": 6}}, "neighbours_Å": "Se 2.48, Se 2.49, As 2.58, Se 2.64", "guest's_Bader_charge_e": 1.1, "cell's_moment_μB": 5.0, "guest's_Hirshfeld_moment_μB": 4.42, "film's_strain_energy_eV": 1.95, "atoms_within_3.6_Å_of_the_guest_xyz": "Se 0.16 -1.84 -1.66; Se -2.37 0.27 0.72; As 1.45 1.94 -0.88; Se 1.13 0.18 2.38; As -2.12 -2.37 -1.18; Se -1.26 2.96 -1.28"}, "hops": [{"top_eV": 0.35, "neighbours_at_the_top_Å": "Se 2.56, Se 2.61, Se 2.64, Se 2.68, Se 2.76", "next_site_eV": 0.04, "neighbours_there_Å": "Se 2.52, Se 2.53, Se 2.56, Se 2.70, Se 2.95", "guest_moves_Å": 2.2, "film's_largest_move_Å": 2.6, "lesser_sites_passed": 1}, {"top_eV": 0.67, "neighbours_at_the_top_Å": "Se 2.46, Se 2.53, Se 2.55, Se 2.70, As 3.06", "next_site_eV": 0.38, "neighbours_there_Å": "Se 2.46, Se 2.47, Se 2.60, As 2.67", "guest_moves_Å": 4.7, "film's_largest_move_Å": 1.4, "lesser_sites_passed": 6}, {"top_eV": 0.96, "neighbours_at_the_top_Å": "Se 2.48, Se 2.49, As 2.58, Se 2.64", "next_site_eV": 0.25, "neighbours_there_Å": "Se 2.51, Se 2.58, Se 2.67, Se 2.71, As 2.77, Se 2.79, As 3.18", "guest_moves_Å": 2.7, "film's_largest_move_Å": 0.9}, {"top_eV": 0.93, "neighbours_at_the_top_Å": "Se 2.46, Se 2.53, Se 2.64, As 2.83, Se 3.12", "next_site_eV": 0.59, "neighbours_there_Å": "Se 2.50, Se 2.51, Se 2.55, Se 2.64", "guest_moves_Å": 2.9, "film's_largest_move_Å": 2.0}], "film's_bonds_changed_at_the_end": {"broken": {"As–Se": 10}, "made": {"As–Se": 9}}, "lasting_change_in_the_film_eV": 0.44}}}, "doubts": ["Some of these results are doubtful; see the notes after them."], "notes_on_the_results": {"doubts": ["At the lowest site in cell 1, the guest binds to or undoes a flaw of the cell's own (As with 4 bonds, Se with 3 bonds), which may hold some of the charge, and may be rarer in a real film.", "In cell 1 the guest leaves the film damaged, so a lower way probably exists, which may be a collective one."]}, "run_times": ["further relaxations at one charge, in r²SCAN at the searches' cutoff, in our DFT code, 2 runs (106 atoms): 220 to 257 s each on one H100.", "a stretch of the search for hops, in r²SCAN at the searches' cutoff, in our DFT code, 2 runs (106 atoms): 2,396 to 3,124 s each on one H100.", "single points in r²SCAN, with the search for lower states, in our DFT code, 8 runs (105 to 106 atoms): 212 to 4,958 s each on 8 vCPUs (AMD EPYC 9755).", "single points in r²SCAN, then r²SCAN+rVV10, then PBEsol, with the search for lower states, in our DFT code, 6 runs (106 atoms): 788 to 1,840 s each on 8 vCPUs (AMD EPYC 9755).", "single points in HSE06, then DD-PBE0, with the search for lower states, in our DFT code, 6 runs (106 atoms): 51 to 66 s each on one H100.", "relaxations of the film with the guest taken out, in r²SCAN at the searches' cutoff, in our DFT code, 2 runs (105 atoms): 766 to 966 s each on 4 vCPUs (AMD EPYC 9755)."]}